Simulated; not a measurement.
{"formula": "SrIr2Sb2", "space_group": "P2_1/m", "property": "electric field gradients and quadrupole couplings", "method": {"name": "r²SCAN", "program": "dft", "known_error": "These runs use's own PAW data, which differ from the ground state's."}, "notes": ["The gradients are for atoms at rest. Vzz is the tensor's principal value of largest size. A coupling is the size of eQVzz/h, for the isotope's tabulated quadrupole moment Q (Stone, IAEA, INDC(NDS)-0833, 2021). A site's number counts its element's sites in the structure's order.", "Spin–orbit coupling is left out, which can move the gradients at and beside Ir and Sb. In our tests it moved some heavy elements' by next to nothing, and Bi's in Bi₂Se₃ by over half."], "caution": "Some of these results are doubtful; see the notes after them.", "structure": {"cell": {"a": 4.7, "b": 4.602, "c": 10.313, "beta": 92.07}, "sites": [["Sr", "2e", 0.2399, 0.25, 0.2492], ["Ir", "2e", 0.2621, 0.25, 0.6218], ["Ir", "2e", 0.8101, 0.25, 0.0043], ["Sb", "2e", 0.2929, 0.25, 0.8775], ["Sb", "2e", 0.7525, 0.25, 0.5026]], "relaxed_in": "r²SCAN", "starting_structure": "a calculated one from the Open Quantum Materials Database"}, "values": {"sites": {"Sr": {"Vzz_1e21_V_per_m2": -2.38, "asymmetry": 0.98, "isotope": "87Sr", "quadrupole_coupling_size_MHz": 17.5, "highest_NQR_line_MHz": 2.68}, "Ir1": {"Vzz_1e21_V_per_m2": -7.88, "asymmetry": 0.34, "Vzz_axis": "along c (towards a neighbouring Sb)", "isotope": "191Ir", "quadrupole_coupling_size_MHz": 156, "highest_NQR_line_MHz": 79.2}, "Ir2": {"Vzz_1e21_V_per_m2": 12.3, "asymmetry": 0.44, "Vzz_axis": "at 71° to its shortest bond (to Sb)", "isotope": "191Ir", "quadrupole_coupling_size_MHz": 243, "highest_NQR_line_MHz": 126}, "Sb1": {"Vzz_1e21_V_per_m2": 7.28, "asymmetry": 0.07, "isotope": "121Sb", "quadrupole_coupling_size_MHz": 95.6, "highest_NQR_line_MHz": 28.7}, "Sb2": {"Vzz_1e21_V_per_m2": -14.7, "asymmetry": 0.09, "isotope": "121Sb", "quadrupole_coupling_size_MHz": 192, "highest_NQR_line_MHz": 57.6}}}, "ground_state": {"method": "r²SCAN", "program": "dft", "energy_above_hull_meV_per_atom": 26, "magnetic_order": "none"}, "notes_on_the_results": {"notes": ["By Löwdin's projections in the DFT code, Ir1's d orbitals hold 8.26 electrons, and dxy + dx²−y² − (dxz + dyz)/2 − dz² is −0.15, with z along the axis of Vzz; Ir2's d orbitals hold 8.26 electrons, and dxy + dx²−y² − (dxz + dyz)/2 − dz² is −0.14, with z along the axis of Vzz. These counts move charge from anions to cations, so they compare only between sites with like neighbours, and to about 0.03 electron. A positive imbalance makes Vzz more positive, but uneven p orbitals, which aren't counted, often outweigh it.", "The gradient at Ir1 and Ir2 is less sure than the known error says.", "At Sr, Sb1 and Sb2, a coarser mesh of k-points may change the gradient by up to a quarter, or by 0.04 × 10²¹ V/m² where it is small.", "Where the asymmetry is near 1, Vzz's sign and axis say little."]}, "run_times": {"this_property": ["r²SCAN single point with electric field gradients (10 atoms, 1,728 k-points): 55 s on 16 vCPUs (Intel Xeon).", "r²SCAN single point with electric field gradients on a coarser k-mesh as a check (10 atoms, 840 k-points): 2.7 min on 4 vCPUs (Intel Xeon).", "r²SCAN single point (10 atoms, 432 k-points): 20 s on 16 vCPUs (AMD EPYC).", "Together these used 31 vCPU-minutes."]}}